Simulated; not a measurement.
{"formula": "Ag3InS3", "space_group": "P2_1/c", "property": "relaxed structure and formation energy", "method": {"name": "r²SCAN", "program": "dft", "known_error": "On compounds other than oxides and halides in our tests, it missed measured formation enthalpies by 0.06 eV per atom and volumes by 1.6% on average. Its competing phases and elements may have used any of our builds. Put on one zero, their energies agreed within 0.13 meV per atom in nine of ten, but about one magnetic run in fifty ended in another state."}, "notes": ["The hull is built from a list of measured and predicted phases of these elements, in the same method. Most of those were relaxed by a learned potential and then loosely by DFT, which in a few left the potential's cell as it was.", "In our tests the cohesive energies of 22 transition metals missed by 0.4 eV per atom on average, and a compound carries its elements' errors in proportion.", "A label such as Ag1 counts that element's sites, in the structure's order.", "The formation energy is relative to fcc Ag, tetragonal In and orthorhombic S₈.", "Our list of phases has no other structure of this formula, so none was compared.", "r²SCAN puts Cu's and Ag's filled d levels too high, so such a compound's gap is typically 0.6 to 1.1 eV too narrow, and can close."], "caution": "Some of these results are doubtful; see the notes after them.", "values": {"formation_energy_eV_per_atom": -0.333, "energy_above_hull_meV_per_atom": 50, "cohesive_energy_eV_per_atom": 3.17, "band_gap_eV": 0.6, "gap_is_direct": false, "least_direct_gap_eV": 0.75, "density_g_per_cm3": 5.79, "volume_Å3_per_atom": 21.9, "magnetic_order": "none", "dimensions_of_bonding": 3, "is_polar": false, "nearest_neighbours_Å": {"In–S": 2.42, "Ag–S": 2.45}, "neighbours": {"Ag1 and Ag2": "3 S at 2.45 to 2.75 Å and 3 Ag at 2.84 to 3.12 Å", "Ag3": "4 S at 2.54 to 2.75 Å and 2 Ag at 2.92 and 2.99 Å [AgS₄, with angles of 93 to 160°]", "In": "4 S at 2.42 to 2.56 Å [InS₄, with angles of 95 to 125°]", "S1": "2 In at 2.51 and 2.56 Å and 2 Ag at 2.53 and 2.60 Å", "S2": "1 In at 2.42 Å and 3 Ag (1 at 2.45, 1 at 2.54 and 1 at 2.63 Å)", "S3": "1 In at 2.49 Å and 5 Ag at 2.55 to 2.75 Å"}, "shortest_distances_of_other_pairs_Å": {"In–In": 3.43, "Ag–In": 3.56}, "lowest_mixture_of_other_formulas": [{"formula": "AgInS2", "space_group": "I-42d", "share_of_atoms": 0.571, "formation_energy_eV_per_atom": -0.576, "structure_is_from": "the Materials Project"}, {"formula": "Ag2S", "space_group": "Cmcm", "share_of_atoms": 0.429, "formation_energy_eV_per_atom": -0.125, "structure_is_from": "the Materials Project"}], "energy_above_that_mixture_meV_per_atom": 50}, "structure": {"cell": {"a": 6.434, "b": 6.549, "c": 14.557, "beta": 88.84}, "sites": [["Ag", "4e", 0.0434, 0.0937, 0.3021], ["Ag", "4e", 0.3464, 0.7027, 0.6977], ["Ag", "4e", 0.3131, 0.0701, 0.5855], ["In", "4e", 0.1697, 0.6076, 0.4214], ["S", "4e", 0.2225, 0.0443, 0.0772], ["S", "4e", 0.2788, 0.5382, 0.9187], ["S", "4e", 0.2758, 0.0583, 0.7738]], "relaxed_in": "r²SCAN", "before_relaxation": {"source": "a calculated one from the Alexandria database", "space_group": "P2_1/c", "cell": {"a": 6.736, "b": 6.869, "c": 14.313, "beta": 92.61}, "sites": [["Ag", "4e", 0.0071, 0.0022, 0.3102], ["Ag", "4e", 0.3274, 0.7124, 0.6983], ["Ag", "4e", 0.3513, 0.1059, 0.5897], ["In", "4e", 0.1659, 0.6107, 0.4251], ["S", "4e", 0.2117, 0.0448, 0.0845], ["S", "4e", 0.273, 0.5451, 0.9261], ["S", "4e", 0.3049, 0.0336, 0.7812]]}}, "notes_on_the_results": {"notes": ["DFT reaches this structure both by itself and after a learned potential has taken the relaxation's first steps. No distortion of lower symmetry was looked for, except any that an order of spins or orbitals brings, so the crystal may be unstable against one.", "With a gap as narrow as this crystal's, r²SCAN can put the wrong valley lowest, as it does in Ge.", "The crystal's relaxation moved far from the starting structure.", "Through its 3 S, Ag1 shares corners with 10 Ag (Ag–S–Ag 67 to 163°) and 3 In. Through its 3 S, Ag2 shares corners with 9 Ag (Ag–S–Ag 66 to 163°) and 4 In. Through its 4 S, Ag3 shares an edge with 1 Ag, and corners with 7 Ag (Ag–S–Ag 66 to 130°) and 5 In. Through its 4 S, In shares an edge with 1 In, and corners with 12 Ag.", "No moments survive from a start with parallel spins.", "The band gap is indirect, from the zone-boundary point k = (0.5, 0, 0) to Γ. The least direct gap lies at Γ. Here k is in the reciprocal axes of the conventional cell."]}, "run_times": {"relaxation_and_ground_state": ["The learned potential PET-MAD, first guess at the structure, which DFT may not use (28 atoms): 19 s on 4 vCPUs (AMD EPYC).", "r²SCAN single point, 4 runs (28 atoms): from 22 s (18 k-points, spin-polarised) to 61 s (64 k-points) on 16 vCPUs (Intel Xeon), summing to 2.3 min.", "r²SCAN relaxation, 3 runs (28 atoms): from 12 s (18 k-points, 2 steps) to 31 s (32 k-points, 6 steps) on 16 vCPUs (Intel Xeon), summing to 73 s.", "r²SCAN single point with band energies, 2 runs (28 atoms, 40 k-points): 45 s (bands at 42 k-points) and 59 s (bands at 90 k-points) on 16 vCPUs (Intel Xeon).", "Together these used 85 vCPU-minutes."]}}